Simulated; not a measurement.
{"formula": "Ca2CoIr2", "space_group": "Immm", "property": "relaxed structure and formation energy", "method": {"name": "r²SCAN", "program": "dft", "known_error": "On magnetic metals in our tests, it missed measured formation enthalpies by 0.08 eV per atom and volumes by 2% on average. Its competing phases and elements may have used any of our builds. Put on one zero, their energies agreed within 0.13 meV per atom in nine of ten, but about one magnetic run in fifty ended in another state."}, "notes": ["A learned potential took the relaxation's first steps, and DFT finished it. No distortion of lower symmetry was looked for, except any that an order of spins or orbitals brings, so the crystal may be unstable against one.", "The values with spin–orbit coupling rest on a further run, with no atom moved and the spins started along c. All the others leave it out.", "The hull is built from a list of measured and predicted phases of these elements, in the same method. Most of those were relaxed by a learned potential and then loosely by DFT, which in a few left the potential's cell as it was.", "In our tests the cohesive energies of 22 transition metals missed by 0.4 eV per atom on average, and a compound carries its elements' errors in proportion.", "The states at the Fermi level are averaged over about 0.1 eV.", "Our list of phases has no other structure of this formula, so none was compared.", "r²SCAN puts the magnetic metals Cr, Fe and Co too low in energy beside many of their compounds, so one that has been made can seem unstable, most of all where that element is among its competing phases. In our tests, the formation energies of CoSb, Co₂P, Zr₂Co, HfCo₂, FeGe, FeSi and Cr₃Si lay about 0.1 to 0.2 eV per atom above measured ones, but those of Pt's alloys with Cr or Fe (CrPt₃, FePt, FePt₃ and Fe₃Pt) lay about as far below.", "r²SCAN can give a metal moments that are too large, or that the real one lacks, and can choose the wrong order."], "values": {"formation_energy_eV_per_atom": -0.361, "energy_above_hull_meV_per_atom": 5, "cohesive_energy_eV_per_atom": 4.99, "band_gap_eV": 0.0, "states_at_fermi_level_per_eV_per_atom": 0.42, "unenhanced_sommerfeld_coefficient_mJ_per_K2_per_mol_of_atoms": 0.98, "density_g_per_cm3": 8.7, "volume_Å3_per_atom": 19.98, "magnetic_order": "antiferromagnetic", "kind_of_order_is_decided_in_this_method": true, "net_moment_μB_per_formula_unit": 0.0, "formation_energy_with_spin_orbit_eV_per_atom": -0.358, "band_gap_with_spin_orbit_eV": 0.0, "states_at_fermi_level_with_spin_orbit_per_eV_per_atom": 0.4, "dimensions_of_bonding": 3, "is_polar": false, "nearest_neighbours_Å": {"Ir–Ir": 2.47, "Co–Ir": 2.51, "Ca–Ir": 3.05}, "neighbours": {"Ca": "6 Ir (4 at 3.05 and 2 at 3.07 Å), 4 Co (2 at 3.14 and 2 at 3.49 Å) and 5 Ca (4 at 3.48 and 1 at 3.60 Å)", "Co": "4 Ir at 2.51 Å and 8 Ca (4 at 3.14 and 4 at 3.49 Å) [distorted icosahedron]", "Ir": "2 Ir at 2.47 and 2.68 Å, 2 Co at 2.51 Å and 6 Ca (4 at 3.05 and 2 at 3.07 Å)"}, "lowest_mixture_of_other_formulas": [{"formula": "CaIr2", "space_group": "P6_3/mmc", "share_of_atoms": 0.45, "formation_energy_eV_per_atom": -0.545, "structure_is_by_analogy": true}, {"formula": "Ca5Ir2", "space_group": "C2/c", "share_of_atoms": 0.35, "formation_energy_eV_per_atom": -0.347, "structure_is_from": "Alexandria"}, {"formula": "Co", "share_of_atoms": 0.2}], "energy_above_that_mixture_meV_per_atom": 5}, "structure": {"cell": {"a": 4.249, "b": 5.148, "c": 9.133}, "sites": [["Ca", "4i", 0, 0, 0.303], ["Co", "2b", 0, 0.5, 0.5], ["Ir", "4g", 0, 0.26, 0]], "relaxed_in": "r²SCAN", "before_relaxation": {"source": "a calculated one from the Alexandria database", "space_group": "Immm", "cell": {"a": 4.27, "b": 5.142, "c": 9.164}, "sites": [["Ca", "4i", 0, 0, 0.3033], ["Co", "2b", 0, 0.5, 0.5], ["Ir", "4g", 0, 0.2577, 0]]}}, "notes_on_the_results": {"notes": ["The formation energy is relative to fcc Ca, ferromagnetic fcc Co (lower in r²SCAN than its usual form) and fcc Ir."]}, "run_times": {"relaxation_and_ground_state": ["The learned potential PET-OMat, first guess at the structure, which DFT may not use (5 atoms): 10 s on 4 vCPUs (Intel Xeon).", "r²SCAN single point, 4 runs (5 atoms): from 8 s (96 k-points, spin-polarised) to 24 s (864 k-points, spin-polarised) on 4 vCPUs (AMD EPYC), summing to 66 s.", "r²SCAN single point, 5 runs (10 atoms, spin-polarised): from 12 s (288 k-points, light settings) to 24 s (432 k-points) on 16 vCPUs (AMD EPYC), summing to 83 s.", "r²SCAN relaxation, 2 runs (432 k-points, spin-polarised): 12 s (5 atoms, 4 steps) and 36 s (10 atoms, 5 steps) on 16 vCPUs (AMD EPYC).", "r²SCAN single point with band energies (10 atoms, 432 k-points, bands at 294 k-points, spin-polarised): 28 s on 16 vCPUs (AMD EPYC).", "r²SCAN single point with density of states (10 atoms, 100 k-points, 800-point k-mesh for the density of states, spin-polarised): 14 s on 16 vCPUs (AMD EPYC).", "r²SCAN+SOC single point with density of states (10 atoms, 100 k-points, 800-point k-mesh for the density of states): 89 s on 16 vCPUs (AMD EPYC).", "Together these used 75 vCPU-minutes."]}}